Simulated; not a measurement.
{"formula": "La3SiO2N3", "space_group": "Fmm2", "property": "refractive index and optical absorption", "method": {"name": "r²SCAN by independent particles, moved to HSE06's gap, without excitons, local fields, phonons or spin–orbit coupling", "program": "dft", "known_error": "In our tests on 54 crystals with direct gaps over 1.2 eV, it missed the refractive index measured below the gap by 3% on average, while Abbe numbers were about a quarter too high, and absorption near the edge was often only half the measured."}, "notes": ["r²SCAN misplaces the f levels of La, so the transitions from or to them are unreliable.", "The onsets share the error of HSE06's gap. In our tests on 150 semiconductors to which it gave 1 to 4 eV, HSE06 missed the measured gap by 0.3 eV on average, and was up to about 1 eV too narrow in ionic ones.", "Coordinates of k are in the reciprocal axes of the conventional cell.", "The remaining notes are on the crystal's structure and ground state.", "The gap in r²SCAN is typically 20 to 30% too narrow, by our tests."], "values": {"refractive_index_at_long_wavelengths": 2.42, "electronic_permittivity": 5.87, "refractive_index_at_589_nm": 2.53, "refractive_index_at_589_nm_by_polarisation": {"along a": 2.55, "along b": 2.52, "along c": 2.53}, "birefringence_at_long_wavelengths": 0.03, "birefringence_at_589_nm": 0.031, "abbe_number": null, "onset_of_direct_absorption_at_1_per_μm_eV": 3.16, "onset_above_band_gap_eV": 0.72, "onset_of_direct_absorption_at_10_per_μm_eV": 3.81, "direct_absorption_at_589_nm_per_μm": 0, "efficiency_of_an_ideal_solar_cell_0.5_μm_thick_by_direct_absorption_percent": 3.6}, "structure": {"cell": {"a": 9.701, "b": 11.125, "c": 9.554}, "sites": [["La", "4a", 0, 0, 0], ["La", "4a", 0, 0, 0.3452], ["La", "8b", 0.25, 0.25, 0.417], ["La", "8d", 0.1783, 0, 0.6773], ["Si", "8c", 0, 0.2477, 0.1804], ["O", "8c", 0, 0.1543, 0.5406], ["O", "8d", 0.2424, 0, 0.4273], ["N", "8c", 0, 0.1511, 0.8174], ["N", "16e", 0.1403, 0.1514, 0.1787]], "relaxed_in": "r²SCAN", "starting_structure": "a calculated one from the Materials Project"}, "ground_state": {"method": "r²SCAN", "program": "dft", "energy_above_hull_meV_per_atom": 26, "magnetic_order": "none"}, "notes_on_the_results": {"notes": ["Every transition is moved up by 0.65 eV, which makes the least direct gap 2.51 eV, as in HSE06. The band gap in HSE06 is 2.45 eV, and without phonons nothing is absorbed between the two.", "The transition across r²SCAN's least direct gap, at the zone-boundary point k = (1, 0, 0), is forbidden or nearly so: its Kane energy 2|p|²/m is under 0.01 eV. The first transition at that point whose mean Kane energy is 1 eV or more lies 0.92 eV higher.", "Direct absorption that is under 1 per μm, but can still matter in a thick piece, begins at the least direct gap of 2.51 eV.", "Some polarisation reaches 1 per μm at 3.13 eV, and at 3.49 eV all of them do, a spread of 0.36 eV. By axis, it is first reached at 3.16 eV along a, 3.13 eV along b and 3.49 eV along c.", "Up to 10 eV, the mean ε₂, smoothed, has a peak of 6.6 at 8.0 eV.", "The mean index rises by 0.0986 from 656 to 486 nm, for an Abbe number of 15.6, which doesn't count, since the crystal absorbs at or near those wavelengths.", "Sunlight (AM1.5G) offers 6.9 mA/cm² above the band gap of 2.45 eV, of which a film 500 nm thick on a mirror, with no reflection at its front, absorbs 1.8 by direct transitions. With only the radiative loss of a perfect absorber with that gap, a film's efficiency would be 3.6%."]}, "run_times": {"this_property": ["HSE06 single point (18 atoms, 32 k-points): 21 s on 16 vCPUs (AMD EPYC).", "r²SCAN single point with independent-particle optics, 2 runs (18 atoms, 4×4×4 k-mesh): 39 s (1 k-point for the optics, 99 empty bands) and 10 min (127 empty bands) on 4 vCPUs (AMD EPYC).", "Together these used 49 vCPU-minutes."]}}